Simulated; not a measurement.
{"property": "capture of carriers at a defect's level", "host": "monoclinic HfO₂", "formula": "HfO2", "space_group": "P2_1/c", "defect": "F on a site of O next to N on a site of O", "symbol": "F_O–N_O", "level": "(+2/+1)", "lies_on": "site 2 of O's 2 kinds (3 Hf at a mean 2.08 Å in the crystal) and site 2 of O's 2 kinds (3 Hf at a mean 2.08 Å in the crystal)", "series": ["Capture at the levels of F_O–N_O in monoclinic HfO₂", "Capture at the (+2/+1) level of F_O in monoclinic HfO₂, alone and with a neighbouring defect", "Capture at the (+2/+1) level of N_O in monoclinic HfO₂, alone and with a neighbouring defect"], "method": "Every value is calculated by DFT, and not measured, in our plane-wave PAW DFT code. Each is under its method's name: the screened hybrid HSE06; DD-r²SCAN, which is r²SCAN with a share of 1/ε∞ = 0.22 of unscreened exact exchange; the middle-range hybrid HISS; or plain r²SCAN, whose gap is too narrow. The cell has 144 sites, on r²SCAN's lattice, with one mean-value k-point and smooth cutoffs centred on 510 eV (HSE06 and HISS) and 570 eV (DD-r²SCAN and r²SCAN). Each charge's start came from a search of many sites, shapes and spins in r²SCAN and HSE06, on an earlier build. HSE06 relaxed those starts. To find two states that a downhill path joins, one charge's structure is then given the other charge and relaxed. Each method relaxed both states at those spins, and followed each along the line through the minima, with closed shells kept unpolarised. Lower electronic states were searched for at both minima's structures, and not at the other points. The points take a looser SCF tolerance than the default, which moved a test's energy by under 0.2 meV. Where the carrier leaves its orbital on the defect, the difference of the two curves is extended as a straight line. Levels have Kumagai and Oba's correction (Phys. Rev. B 89, 195205), and count from that method's own band edges. The ions beyond the cell are added, as a second vibration that a point charge displaces, to the relaxation energies, Huang–Rhys factors, light, barriers and cross-sections. Cross-sections follow Alkauskas, Yan and Van de Walle (Phys. Rev. B 90, 075202), on each method's anharmonic curves. All take HSE06's electron–phonon coupling with the bands within 26 meV of the edge, uncorrected for the cell's charge, and a point charge's Sommerfeld factor at HSE06's harmonic mean mass. That analysis is by our own code. There is no spin–orbit coupling, dispersion term, vibrational entropy or narrowing of the gap by vibrations.", "lab_check": {"result": "This kind missed most of the marks that were set before it was compared with measurements. Only its levels passed. The figures are HSE06's, mostly for Si, Ge and GaN, and no gate oxide or silicon nitride was checked.", "levels": "Passed in HSE06 and DD-r²SCAN, and missed in the other two. 55 of 57 were found, and missed by 0.13 eV on average (10% of the gap), and by up to 0.67. DD-r²SCAN's missed by 0.13, HISS's by 0.18 and r²SCAN's by 0.28. Differences within a host missed by 0.14 eV, which is 90% of their mean size, though those over 0.2 eV had the right sign in 93% of pairs. The only three in oxides (Ga₂O₃ and ZnO) were all about 0.4 eV too shallow (34 to 71% of their depth). HSE06's gaps of GaN and AlN are 8% too narrow, and the other hybrids' 5 to 16% too wide. Oxides' gaps may be further off.", "relaxation_energies": "Missed. 20 were too large by 0.17 eV on average (53% of the measured mean), as an offset and not a factor, and the other hybrids' were larger still. In GaN about 0.07 eV of that comes from how the measured ones are defined. Changes within a host were good to 28%, and those over 0.1 eV had the right sign in 96% of pairs. Ten phonon energies were 37% too low, largely as they leave out the ions beyond the cell.", "light": "Missed. All 16 energies were too low, by 0.45 eV on average (17%; DD-r²SCAN's missed by 12% and HISS's by 11%) and by up to 1.3 in ZnO, though changes over 0.2 eV within a host all had the right sign. Ten widths in GaN were within 11% on average, but their order was unreliable.", "cross_sections": "Missed badly. 30 of 44 got a value. The 16 that release under three times their relaxation energy were off by a median factor of 10, and by up to 10⁵. The other 14 were off by a median factor of about 6,000, and by up to 10¹⁰ or more, nearly all too low, as were all 7 at attractive centres.", "barriers": "Missed. The cross-sections' own had a value for only 11, which missed by 0.02 eV on average, or as much as their size. Of the 16 classical barriers on the curves, 8 were under 0.1 eV, and the rest were 0.12 to 2.3 eV. So a high barrier or a small cross-section here doesn't show that the real capture is slow."}, "known_error": "A random sample, of 69 levels of 25 defects, was repeated in HSE06 in a cell about twice as large, at one k-point. In gaps over 2 eV the levels moved by 0.3% of the gap on average, the relaxation energies by 1.5% of their mean and the barriers by 5% of theirs. In narrower gaps those were 1.3%, 7% and 27%, the last mostly in a few cases. Cross-sections typically moved under twofold, but at worst by over 10⁵ (in Ge). By the later, fuller set of those repeats, about one in nine distances between the minima, and one in seven Huang–Rhys factors, moved by 10% or more. Searching 26 crossings in all coordinates changed their barriers by about 20% of their mean, and lowered 5 by over 0.1 eV. In a small cell, VASP's HSE06 repeated 172 sums of the two relaxation energies to 0.3% of their mean in the wider gaps, and to 0.5% in the narrower. In one more it ended in another electronic state, and was 55% higher. A barrier that rests on an extended curve is rough. Searching 61 defects again, with three times the random moves, found a lower state at 7 of their 183 stable charges (4%).", "definitions": "Q is the mass-weighted distance along the straight line from the higher charge's minimum (x = 0) to the lower's (x = 1). A charge's relaxation energy is its energy at the other's structure above its own minimum. Its phonon energy is from the cell's curvature along Q about that minimum, and its Huang–Rhys factor counts the phonons in its relaxation. A barrier on the curves is the least classical energy at which the two states meet, with the carrier at its band's edge. Tunnelling or a crossing off the line can make a real activation energy far lower, and a repulsive centre's field adds to it. Marcus's is (released − λ)²/4λ, for the mean relaxation energy λ, where the two are within twofold. A capture is inverted if it releases more than the final charge's relaxation energy. Light's energies are vertical ones, between the level and that band's edge. They're given where they lie in the gap and both charges keep the carrier on the defect, and don't show that it glows. A width is at half height, for a Gaussian. It takes one vibration along the line for all those in the cell, and so is narrower than they would give wherever soft and stiff ones both take part. A cross-section is for direct capture by many phonons alone, into one final structure, and is the coefficient over √(3kT/m), with the density-of-states mass. It leaves out capture through excited or hydrogen-like states, other vibrations, Auger capture and light, so a real one can be far larger. The carrier is taken to be in its band, though many oxides trap holes by themselves. A host's atom between the sites, with an empty site beside it, has sometimes just swung aside by about 1 Å, with its bonds whole. A small v is a vacancy.", "notes_with_values_in_HSE06_unless_they_name_another_method": ["In this host HSE06 traps a hole with no defect, about 0.11 eV from its band's edge. So a defect binds one only by as much as its level is deeper than that.", "Some of these results are doubtful; see the notes after them."], "band_gap_eV": {"HSE06": 5.72, "DD-r²SCAN": 6.58, "HISS": 6.58, "r²SCAN": 4.59}, "level_above_valence_band_eV": {"HSE06": 1.73, "DD-r²SCAN": 1.91, "HISS": 2.14, "r²SCAN": 0.77}, "distance_between_the_minima_u½Å": {"HSE06": 5.84, "DD-r²SCAN": 5.82, "HISS": 5.89, "r²SCAN": 5.7}, "longest_move_of_an_atom_Å": {"HSE06": 0.84, "DD-r²SCAN": 0.83, "HISS": 0.85, "r²SCAN": 0.81}, "part_of_each_relaxation_energy_from_ions_beyond_the_cell_eV": 0.28, "states": [{"charge": 2, "net_spin_μB": 0, "structure_in_HSE06": "One F lies on a 3-fold site of O, with 3 Hf at 2.15 to 2.28 Å, 5 O at 2.49 to 2.77 Å and 1 N at 2.73 Å. One N lies 0.60 Å from a 3-fold site of O, with 1 O at 1.49 Å and 3 Hf at 2.15 to 2.22 Å. Those two atoms are 2.73 Å apart. Of the host's other atoms, these have drawn apart: Hf–O from 2.14 to 3.04 Å.", "relaxation_is_a_rough_one_from_an_extended_curve_in": "r²SCAN", "relaxation_energy_eV": {"HSE06": 2.45, "DD-r²SCAN": 2.48, "HISS": 2.74, "r²SCAN": 1.76}, "phonon_energy_meV": {"HSE06": 66, "DD-r²SCAN": 65, "HISS": 71, "r²SCAN": 60}, "Huang_Rhys_factor": {"HSE06": 36.0, "DD-r²SCAN": 37.0, "HISS": 38.0, "r²SCAN": 28.0}}, {"charge": 1, "net_spin_μB": 1, "structure_in_HSE06": "One F lies on a 3-fold site of O, with 3 Hf at 2.17 to 2.28 Å, 5 O at 2.48 to 2.74 Å and 1 N at 2.76 Å. One N lies on a 3-fold site of O, with 3 Hf at 2.10 to 2.18 Å and 3 O at 2.60 to 2.72 Å. Those two atoms are 2.76 Å apart.", "relaxation_is_a_rough_one_from_an_extended_curve_in": "r²SCAN", "relaxation_energy_eV": {"HSE06": 3.87, "DD-r²SCAN": 4.22, "HISS": 4.33, "r²SCAN": 3.98}, "phonon_energy_meV": {"HSE06": 36, "DD-r²SCAN": 37, "HISS": 38, "r²SCAN": 35}, "Huang_Rhys_factor": {"HSE06": 100.0, "DD-r²SCAN": 110.0, "HISS": 110.0, "r²SCAN": 110.0}}], "electron_capture": {"reaction": "F_O–N_O(+2) + e⁻ → F_O–N_O(+1)", "centre": "attractive", "energy_released_eV": {"HSE06": 3.99, "DD-r²SCAN": 4.67, "HISS": 4.43, "r²SCAN": 3.82}, "barrier_rests_on_an_extended_curve_in": "HSE06, DD-r²SCAN, HISS and r²SCAN", "barrier_on_the_curves_eV": {"HSE06": 0.01, "DD-r²SCAN": 0.0, "HISS": 0.01, "r²SCAN": 0.0}, "Marcus's_barrier_eV": {"HSE06": 0.06, "DD-r²SCAN": 0.13, "HISS": 0.06}, "emitted_light_eV": {"HSE06": 0.12, "DD-r²SCAN": 0.46, "HISS": 0.1}, "no_cross_section": "No usable electron–phonon coupling was obtained."}, "hole_capture": {"reaction": "F_O–N_O(+1) + h⁺ → F_O–N_O(+2)", "centre": "repulsive", "energy_released_eV": {"HSE06": 1.73, "DD-r²SCAN": 1.91, "HISS": 2.14, "r²SCAN": 0.77}, "Marcus's_barrier_eV": {"HSE06": 0.16, "DD-r²SCAN": 0.16, "HISS": 0.14}, "absorbed_light_that_frees_the_carrier_eV": {"HSE06": 5.6, "DD-r²SCAN": 6.12, "HISS": 6.47}, "doubts_on_the_cross_section": "The coupling was taken at a minimum beyond the stretch over which the curves follow one orbital, so it may be another orbital's.", "direct_multiphonon_cross_section_at_300_K_cm²": {"HSE06": 2.8e-21, "DD-r²SCAN": 1.4e-19, "HISS": 7.5e-20, "r²SCAN": "under 1e-24"}, "its_range_among_the_hybrids_in_decades": 1.7, "in_HSE06": {"coupling_eV_per_u½Å": 0.011, "coupling_taken_at": "F_O–N_O(+2)", "Sommerfeld_factor_at_300_K": 0.0014, "coefficient_at_300_K_cm³_per_s": 1.8e-14, "cross_section_cm²": {"150 K": "under 1e-24", "450 K": 8.9e-20}, "its_activation_energy_near_300_K_eV": 0.25}}, "agreement_between_methods": {"the_level_lies": {"in the gap's lower half": "HSE06, DD-r²SCAN, HISS and r²SCAN"}, "the_lower_barrier_on_the_curves_is": {"the electron's": "HSE06, DD-r²SCAN, HISS and r²SCAN"}, "the_electron's_capture_is": {"inverted": "HSE06, DD-r²SCAN and HISS", "not inverted": "r²SCAN"}, "the_hole's_capture_is": {"not inverted": "HSE06, DD-r²SCAN, HISS and r²SCAN"}, "range_of_λ_among_the_hybrids_as_percent_of_its_mean": 11}, "atoms_in_HSE06": {"orbital_that_takes_the_carrier": "By Löwdin's projections at x = 0.43 and one k-point, which can make like atoms differ, it has 53% on N1 (mostly p) and 23% on O1 (mostly p), and 2% on the half of the atoms that is furthest from the defect.", "bonds_and_near_distances_that_change_most_Å_from_+2_to_+1": ["O1–N1 1.494 → 2.717", "Hf7–O1 3.044 → 2.151", "Hf6–O1 2.180 → 2.053", "Hf4–O8 2.110 → 2.235", "Hf7–O10 2.032 → 2.140", "Hf6–O9 2.150 → 2.247"], "columns": "atom | place at x = 0, in Å from the defect's middle | move to x = 1, in Å | moments at x = 0 and 1, in μB | Bader charges likewise", "nearest_atoms": ["F1 | -0.09 -1.18 -0.69 | -0.04 0.11 0.06 | 0.00 0.01 | -0.81 -0.81", "N1 | 0.09 1.18 0.69 | 0.20 0.31 -0.34 | 0.00 0.72 | -1.00 -1.26", "O1 | -0.06 0.70 2.10 | -0.04 0.03 0.84 | 0.00 0.04 | -0.97 -1.34", "Hf1 | 1.64 0.09 -0.32 | 0.04 0.00 -0.04 | 0.00 0.05 | 2.75 2.73", "Hf2 | -1.45 -2.64 0.11 | -0.01 0.02 0.01 | 0.00 0.00 | 2.79 2.79", "Hf3 | -1.41 2.65 0.11 | -0.02 0.03 -0.04 | 0.00 0.03 | 2.74 2.73", "Hf4 | 1.17 2.35 2.22 | -0.10 -0.11 0.03 | 0.00 0.02 | 2.71 2.74", "Hf5 | -0.98 -0.30 -2.60 | 0.01 0.00 -0.01 | 0.00 0.00 | 2.79 2.79", "O2 | -2.40 -1.47 -1.54 | 0.00 -0.01 0.00 | 0.00 0.00 | -1.41 -1.41", "O3 | 0.70 0.82 -2.07 | 0.09 -0.12 -0.17 | 0.00 0.02 | -1.37 -1.36", "O4 | -0.61 3.34 1.97 | -0.04 0.00 -0.01 | 0.00 0.00 | -1.36 -1.36", "O5 | 2.69 1.14 1.24 | 0.01 -0.02 0.01 | 0.00 0.01 | -1.40 -1.40", "O6 | 0.24 -1.79 -3.27 | -0.03 -0.06 0.03 | 0.00 0.00 | -1.36 -1.36", "O7 | 0.32 -3.62 0.35 | 0.01 0.03 -0.02 | 0.00 0.00 | -1.35 -1.36", "Hf6 | -1.88 -0.39 2.58 | 0.06 0.03 0.10 | 0.00 0.00 | 2.78 2.78", "O8 | 2.17 3.76 1.01 | -0.01 0.00 0.02 | 0.00 0.01 | -1.40 -1.41", "O9 | -2.97 -1.42 1.03 | 0.01 0.01 0.01 | 0.00 0.00 | -1.40 -1.41", "Hf7 | 0.71 -0.01 4.96 | -0.06 0.07 -0.12 | 0.00 0.00 | 2.76 2.78", "O10 | 1.33 -1.42 6.29 | -0.02 0.01 -0.04 | 0.00 0.00 | -1.39 -1.41"]}, "curves_in_HSE06": {"columns": "x | Q in u½Å | the cell's energy in eV above its own minimum, of F_O–N_O(+2) | of F_O–N_O(+1). Brackets mark a point that the curve leaves out, as one charge's electrons are changing their state there or before it, and a dash one that wasn't obtained.", "points": ["-0.29 | -1.71 | 2.675 | –", "-0.23 | -1.37 | 1.456 | –", "-0.17 | -0.99 | 0.628 | –", "-0.12 | -0.72 | 0.303 | (4.093)", "0.00 | 0.00 | 0.000 | (3.585)", "0.14 | 0.84 | 0.220 | 2.831", "0.29 | 1.67 | 0.655 | 1.932", "0.43 | 2.50 | 1.114 | 1.222", "0.57 | 3.34 | 1.505 | 0.709", "0.71 | 4.17 | 1.798 | 0.338", "0.86 | 5.01 | 2.001 | 0.093", "1.00 | 5.84 | 2.164 | 0.000", "1.18 | 6.89 | 2.530 | 0.199", "1.30 | 7.62 | 3.040 | 0.645", "1.43 | 8.33 | 3.885 | 1.451", "1.54 | 8.99 | 5.115 | 2.657"]}, "host_crystal": {"primitive_cell_Å": ["5.1136 0.0000 -0.0068", "0.0000 5.1816 0.0000", "-0.8647 0.0000 5.2237"], "supercell_matrix": [[-1, 2, -1], [1, 2, 1], [2, -1, -1]], "nearest_image_Å": 12.4, "means_over_directions_in_r²SCAN": {"optical_permittivity": 4.55, "static_permittivity": 17.6, "mean_longitudinal_optical_phonon_meV": 83}, "masses_of_one_band_and_valley_in_HSE06": {"electron": {"density_of_states": 1.6, "harmonic_mean": 1.3}, "hole": {"density_of_states": 3.1, "harmonic_mean": 2.7}}}, "notes_on_the_results": {"notes_with_values_in_HSE06_unless_they_name_another_method": ["F_O–N_O(+2) is never the lowest charge (a negative U), by at least 0.04 eV: +3 and 0 are equal at 1.50 eV from the valence band's edge, though their lowest states and its own aren't all on one kind of site.", "At the other charge's structure F_O–N_O(+2) has a lower electronic state than the one whose values are given: by 0.76 eV in HSE06 (net spin 2 μB), 1.01 eV in DD-r²SCAN (net spin 2 μB) and 1.01 eV in HISS (net spin 2 μB).", "F_O–N_O(+1) is never the lowest charge (a negative U), by at least 0.26 eV: +3 and 0 are equal at 1.50 eV from the valence band's edge, though their lowest states and its own aren't all on one kind of site.", "In HSE06, DD-r²SCAN and HISS the carrier changes its orbital on the defect between the minima. The curves keep to one orbital, so barriers beyond that change are less sure.", "In HSE06, DD-r²SCAN, HISS and r²SCAN an atom moves by over 0.6 Å, so one straight vibration describes the change only roughly."]}, "run_times": ["HSE06 relaxation and search for lower electronic states in our DFT code, 3 runs (144 atoms): 30 to 51 s each on one H100.", "HSE06 in our DFT code: both charges' relaxations, the points of both curves, and the searches for lower electronic states (144 atoms): 312 s on one H100.", "HSE06 relaxation of the perfect supercell, and band edges in the primitive cell, in our DFT code (144 atoms): 19 s on one H200.", "HSE06 electron–phonon couplings with the band edges in our DFT code (144 atoms): 71 s on one H100.", "DD-r²SCAN in our DFT code: both charges' relaxations, the points of both curves, and the searches for lower electronic states (144 atoms): 438 s on one H100.", "DD-r²SCAN relaxation of the perfect supercell, and band edges in the primitive cell, in our DFT code (144 atoms): 26 s on one H200.", "HISS in our DFT code: both charges' relaxations, the points of both curves, and the searches for lower electronic states (144 atoms): 519 s on one H100.", "HISS relaxation of the perfect supercell, and band edges in the primitive cell, in our DFT code (144 atoms): 49 s on one H200.", "r²SCAN in our DFT code: both charges' relaxations, the points of both curves, and the searches for lower electronic states (144 atoms): 1,635 s on 32 vCPUs (Intel Xeon 6975P-C).", "r²SCAN relaxation of the perfect supercell, and band edges in the primitive cell, in our DFT code (144 atoms): 21 s on 32 vCPUs (AMD EPYC)."]}